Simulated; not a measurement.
{"formula": "TlHgCl3", "space_group": "Pnma", "property": "relaxed structure and ground state", "method": {"name": "PBE+D3", "program": "dft", "in_general": "The crystal is relaxed with density functional theory in a plane-wave PAW code, using PBE+D3, with spin. That is PBE, a GGA functional, with the D3(BJ) correction for dispersion forces. DFT starts from a learned potential's guess (PET-MAD or PET-OMat) where that lies near the starting structure, and from the starting structure too where the guess goes far. A few collinear magnetic orders are tried wherever a moment survives, and the relaxation keeps the starting symmetry unless such an order lowers it. All this is at 0 K, for perfectly ordered crystals, without zero-point energy, spin–orbit coupling or a Hubbard U.", "caveats": ["Spin–orbit coupling, which is left out, may narrow this gap. In our tests on 202 insulators with thallium, pooled over methods from PBE and r²SCAN to hybrids and G₀W₀, it took 0.15 eV off the gap in the median, and up to 1.0."]}, "caution": "Some of these results are doubtful; see the notes after them.", "structure": {"cell": {"a": 9.201, "b": 4.342, "c": 14.141}, "sites": [["Tl", "4c", 0.0518, 0.25, 0.1682], ["Hg", "4c", 0.3289, 0.25, 0.9514], ["Cl", "4c", 0.2285, 0.25, 0.793], ["Cl", "4c", 0.343, 0.25, 0.514], ["Cl", "4c", 0.4563, 0.25, 0.1034]], "relaxed_in": "PBE+D3", "starting_structure": "a calculated one from the Materials Project", "before_relaxation": {"space_group": "Pnma", "cell": {"a": 9.248, "b": 4.37, "c": 14.073}, "sites": [["Tl", "4c", 0.048, 0.25, 0.1662], ["Hg", "4c", 0.3273, 0.25, 0.9534], ["Cl", "4c", 0.2277, 0.25, 0.7953], ["Cl", "4c", 0.3445, 0.25, 0.5162], ["Cl", "4c", 0.4571, 0.25, 0.1034]]}}, "values": {"volume_Å3_per_atom": 28.25, "density_g_per_cm3": 6.01, "formation_energy_eV_per_atom": -0.914, "band_gap_eV": 2.59, "least_direct_gap_eV": 2.59, "magnetic_order": "none"}, "notes_on_the_results": {"notes": ["Relaxed TlHgCl₃: space group Pnma, 20 atoms in the primitive cell, 28.25 Å³ per atom, 6.01 g/cm³", "Neighbours: Tl has 9 Cl at 3.21 to 3.83 Å. Hg has 6 Cl (2 at 2.42 to 2.45 and 4 at 2.83 to 3.04 Å, the nearest two 174° apart). Cl1 has 1 Hg at 2.42 Å and 4 Tl (2 at 3.42 and 2 at 3.45 Å). Cl2 has 2 Hg at 2.83 Å (100° apart) and 3 Tl (1 at 3.21 and 2 at 3.23 Å). Cl3 has 3 Hg (1 at 2.45 and 2 at 3.04 Å) and 2 Tl at 3.35 and 3.83 Å. The shortest Tl–Hg distance is 3.99 Å.", "Formation energy: −0.914 eV per atom, from hcp Tl (space group P6_3/mmc), bcc Hg (space group Im-3m; PBE+D3 puts this form 10 meV per atom lower than α-Hg) and Cl₂ molecules.", "D3's coefficients for Tl aren't steady in this crystal. As its lengths go from 85% to 102%, their change moves D3's energy by 28 meV per atom, by the program s-dftd3. In our tests of HSE06+D3, crystals in which it moved by over 8 meV per atom typically came out 2% larger in volume than in r²SCAN+rVV10, and others 3% smaller. So this cell and its energy may be false.", "Magnetism: no moments survive from a start with parallel spins.", "Band gap (PBE+D3): 2.59 eV, direct, at a point near k = (0, 0, 0.44). The valence bands are as high at a point near k = (0.08, 0, 0.22), to within 0.01 eV. Spin–orbit coupling, which is left out, may narrow this gap. In our tests on 202 insulators with thallium, pooled over methods from PBE and r²SCAN to hybrids and G₀W₀, it took 0.15 eV off the gap in the median, and up to 1.0. Here k is in the reciprocal axes of the conventional cell."], "on_the_method": {"caveats": ["D3's coefficients for Tl aren't steady in this crystal. As its lengths go from 85% to 102%, their change moves D3's energy by 28 meV per atom, by the program s-dftd3. In our tests of HSE06+D3, crystals in which it moved by over 8 meV per atom typically came out 2% larger in volume than in r²SCAN+rVV10, and others 3% smaller. So this cell and its energy may be false.", "D3's coefficients change steeply with this crystal's size, which may have given it a false cell, energy, modulus or magnetic order."]}}, "run_times": {"this_calculation": ["PBE+D3 single point (20 atoms, 16 k-points, spin-polarised): 12 s on 4 vCPUs (AMD EPYC).", "PBE+D3 relaxation (20 atoms, 16 k-points, 9 steps): 22 s on 4 vCPUs (AMD EPYC).", "PBE+D3 relaxation (20 atoms, 72 k-points, 3 steps): 16 s on 16 vCPUs (AMD EPYC).", "PBE+D3 single point with band energies (20 atoms, 16 k-points, bands at 60 k-points): 9 s on 16 vCPUs (AMD EPYC).", "PBE+D3 single point with band energies (20 atoms, 16 k-points, bands at 16 k-points): 9 s on 4 vCPUs (AMD EPYC).", "s-dftd3, D3 dispersion energies at several volumes (20 atoms): 1 s on 4 vCPUs (AMD EPYC).", "Together these used 9.6 vCPU-minutes."]}}